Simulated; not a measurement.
{"formula": "Sr2VO4Cl", "space_group": "Pbcm", "property": "Bader charges", "method": {"name": "r²SCAN, with Bader's analysis of the density", "program": "our DFT code", "known_error": "In our tests on over 100 crystals, our DFT code's and VASP's mean charges of an element differed by 0.01 e in the median, and by about 0.3 e at most, in perchlorates, where our DFT code's match a calculation with all the electrons."}, "notes": ["A Bader charge is not an oxidation state: in a salt it's usually smaller, and in an alloy it also counts how the atoms share the space.", "Our own script averages the atoms' charges, and gives any maximum of the density on a bond between two like atoms of a non-metal or metalloid to those atoms.", "The remaining notes are on the crystal's structure and ground state.", "In our tests on thirteen oxides of pentavalent V, the gap in r²SCAN was from 13% narrower than the measured one to 30% wider, and more often wider."], "values": {"mean_charges_e": {"Sr": 1.66, "V": 2.23, "O": -1.18, "Cl": -0.82}, "mean_basin_volumes_Å3": {"Sr": 17.3, "V": 7.4, "O": 16.4, "Cl": 32.9}}, "structure": {"cell": {"a": 6.554, "b": 7.505, "c": 11.493}, "sites": [["Sr", "4c", 0.1242, 0.25, 0], ["Sr", "4d", 0.364, 0.5335, 0.25], ["V", "4c", 0.6272, 0.25, 0], ["O", "8e", 0.2168, 0.5738, 0.0293], ["O", "8e", 0.4716, 0.2259, 0.619], ["Cl", "4d", 0.0121, 0.8118, 0.25]], "relaxed_in": "r²SCAN", "starting_structure": "a calculated one from the Materials Project"}, "ground_state": {"method": "r²SCAN", "program": "our DFT code", "energy_above_hull_meV_per_atom": 0, "magnetic_order": "none"}, "run_times": {"this_property": ["Our DFT code, r²SCAN single point with Bader charges (32 atoms, 90 k-points): 17 s on 16 vCPUs (AMD EPYC)."]}}